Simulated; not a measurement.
{"formula": "YMg4S5", "space_group": "I4/mmm", "property": "orbital make-up of the electronic states", "method": {"name": "r²SCAN, with Löwdin's projections of the states", "program": "our DFT code", "known_error": "In our tests on 61 crystals, our DFT code and VASP agreed within 0.05 eV on a centre and 1 point on a share nine times in ten, but another choice of orbitals often changes a share by 10 to 60% of itself, and typically moves a centre by 0.1 eV, or by 0.3 for an early metal's d and 0.7 for a metal's p."}, "notes": ["Our DFT code projects the states on free atoms' orbitals, made orthogonal by Löwdin's method, and our own script averages over energy, so counts and shares are approximate.", "A shell's centre is the mean energy of the middle 80% of its filled states, over all its element's atoms, and its marks are the means around their 10% and 90% points. Its count includes its share of the bonds, so a formally empty shell has one too.", "Energies are from the Fermi level, and states are counted down to −17 eV. A shell may have gaps between its marks, so its centre is a mean and needn't be a level. Weight in a distant band can pull a mark far out, and the centre too.", "Densities of states are of both spins, and are converged to about 5%, except beside narrow peaks and in dips. Those at the Fermi level are averaged over about 0.1 eV, so beside a steep edge they take in its tail.", "The rest of the states lies in shells that aren't named, such as most elements' outer s, or in no orbital, as between the atoms. Most metals' empty p shells aren't projected on, so their neighbours' counts and shares take in part of that weight.", "The d shell of Y is wide enough to take in part of the neighbours' states, so its weight in the filled states and at the Fermi level can be too high."], "values": {"filled_shells": {"Y 4d": {"electrons_per_atom": 2.3, "centre_eV": null, "lower_mark_eV": null, "upper_mark_eV": -0.2}, "S 3p": {"electrons_per_atom": 5.3, "centre_eV": -5.57, "lower_mark_eV": -7.4, "upper_mark_eV": -4.2}}, "states_at_the_fermi_level_per_eV_per_atom": 0.15, "mean_states_per_eV_per_atom_in_ranges_from_the_fermi_level": {"−1.5 to 0 eV": 0.062, "−0.3 to 0 eV": 0.14, "0 to 0.3 eV": 0.17, "0 to 1.5 eV": 0.3}, "shares_at_the_fermi_level_percent": {"Y 4d": 59, "S 3p": 7, "the rest": 34}, "states_at_the_fermi_level_per_eV_per_atom_of_its_element": {"Y 4d": 0.91, "S 3p": 0.021}}, "structure": {"cell": {"a": 3.746, "c": 26.529}, "sites": [["Y", "2a", 0, 0, 0], ["Mg", "4e", 0, 0, 0.2018], ["Mg", "4e", 0, 0, 0.3964], ["S", "2b", 0, 0, 0.5], ["S", "4e", 0, 0, 0.1048], ["S", "4e", 0, 0, 0.2989]], "relaxed_in": "r²SCAN", "starting_structure": "a calculated one from the Alexandria database"}, "ground_state": {"method": "r²SCAN", "program": "our DFT code", "energy_above_hull_meV_per_atom": 70, "magnetic_order": "none"}, "notes_on_the_results": {"notes": ["Part of Y 4d lies far down, among the s bands, which pull its lower mark down to −13.4 eV, and can pull its centre too, which comes out at −4.99 eV, so neither is given as a value.", "Within 1.5 eV of the Fermi level the density of states, per eV and atom and averaged over about 0.1 eV, is highest (0.53) at the upper end of that range. Within 1.5 eV of the Fermi level it is lowest (0.018) at the lower end of that range."]}, "run_times": {"this_property": ["Our DFT code, r²SCAN single point with density of states (10 atoms, 10×10×10 k-mesh, 18×18×18 k-mesh for the density of states): 24 s on 16 vCPUs (AMD EPYC)."]}}